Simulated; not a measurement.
{"formula": "LaInAl", "space_group": "P-6m2", "property": "plasma frequency and Fermi velocity", "method": {"name": "r²SCAN", "program": "The DFT code and BoltzTraP2 26.3.1", "known_error": "In our tests on 28 metals, its plasma frequencies missed the measured ones by 13% in the median and were mostly too high, most of all in the magnets Fe and FeSn, at 1.7 and 2.6 times the measured."}, "notes": ["BoltzTraP2 interpolated the bands from 192 irreducible k-points. The sums over the Fermi surface are at 300 K, without spin–orbit coupling. The plasma frequency is Drude's, unscreened. All electrons are taken to have one mean free path λ, which isn't calculated. Correlations that make electrons heavier are left out."], "caution": "The crystal's structure or ground state is in some doubt; see the notes after the results.", "values": {"plasma_frequency_eV": 3.65, "rms_fermi_velocity_1e5_m_per_s": 5.3, "resistivity_times_mean_free_path_1e-16_ohm_m2": 20.3, "lowest_plasma_frequency_eV": 3.04, "highest_plasma_frequency_eV": 3.92, "resistivity_times_mean_free_path_along_best_axis_1e-16_ohm_m2": 18.3, "resistivity_times_mean_free_path_along_worst_axis_1e-16_ohm_m2": 26.2}, "structure": {"cell": {"a": 4.597, "c": 4.516}, "sites": [["La", "1a", 0, 0, 0], ["In", "1d", "1/3", "2/3", 0.5], ["Al", "1f", "2/3", "1/3", 0.5]], "relaxed_in": "r²SCAN", "starting_structure": "a calculated one from the Alexandria database"}, "ground_state": {"method": "r²SCAN", "program": "dft", "energy_above_hull_meV_per_atom": 18, "magnetic_order": "none"}, "notes_on_the_results": {"notes": ["The plasma frequency is 3.92 eV in the ab plane and 3.04 along c, with a root mean square of 3.65. On their own k-mesh, these sums have 0.50 states per eV and atom at the Fermi level.", "The resistivity times λ is 18.3 × 10⁻¹⁶ Ω m² in the ab plane and 26.2 along c, with a harmonic mean of 20.3.", "The remaining notes are on the crystal's structure and ground state.", "The crystal's relaxation moved far from the starting structure."]}, "run_times": {"this_property": ["r²SCAN single point with band energies, 3 runs (3 atoms, 9×9×9 k-mesh): from 10 s (bands at 192 k-points) to 18 s (bands at 320 k-points) on 4 vCPUs (Intel Xeon), summing to 43 s.", "BoltzTraP2, band interpolation and Boltzmann transport, 2 runs (3 atoms, 3 bands): 5 s (84 irreducible k-points) and 6 s (192 irreducible k-points) on 4 vCPUs (Intel Xeon).", "Together these used 3.6 vCPU-minutes."]}}